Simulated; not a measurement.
{"formula": "SrGa2O4", "space_group": "P2_1/c", "property": "point defect", "of": {"defect": "Cl on O's site", "site": ["O", "4e", 0.1852, 0.7164, 0.4163]}, "method": {"name": "HSE06 supercell at one k-point, with the atoms relaxed from where r²SCAN left them after a search in PBEsol, and corrected for its size, with r²SCAN's changes of energy in a larger supercell of 224 atoms", "program": "VASP 6.6.1, with our DFT code for the band gap and the permittivities, and pydefect 0.10.1 for the correction", "known_error": "Twenty donors' levels were 0.13 eV from measured ones on average, but the eight deeper than 0.1 eV were 0.3 off and the worst 1.2; those tests had no larger supercell and no relaxation in the hybrid."}, "notes": ["Only the nearest neighbours are listed, so longer bonds may be left out. An element's sites are numbered in the order in which the structure lists them.", "The remaining notes are on the crystal's structure and ground state.", "The gap in r²SCAN is typically 20 to 30% too narrow, by our tests."], "caution": "Some of these results are doubtful; see the notes after them.", "values": {"host_band_gap_eV": 4.57, "stable_charges": null, "transition_levels": [{"charges": "+1/-1", "above_valence_band_eV": null, "below_conduction_band_eV": null}]}, "structure": {"cell": {"a": 8.119, "b": 10.752, "c": 12.002, "beta": 131.05}, "sites": [["Sr", "4e", 0.2035, 0.1532, 0.1994], ["Sr", "4e", 0.2208, 0.6089, 0.2256], ["Ga", "4e", 0.1683, 0.1144, 0.905], ["Ga", "4e", 0.2585, 0.6142, 0.9296], ["Ga", "4e", 0.3486, 0.1371, 0.5677], ["Ga", "4e", 0.4025, 0.6348, 0.593], ["O", "4e", 0.0829, 0.5353, 0.7498], ["O", "4e", 0.1056, 0.2413, 0.4542], ["O", "4e", 0.1852, 0.7164, 0.4163], ["O", "4e", 0.2449, 0.5197, 0.0524], ["O", "4e", 0.3165, 0.0266, 0.0794], ["O", "4e", 0.3144, 0.1165, 0.8355], ["O", "4e", 0.4524, 0.135, 0.472], ["O", "4e", 0.4637, 0.7176, 0.7516]], "relaxed_in": "r²SCAN", "starting_structure": "a calculated one from the Materials Project"}, "ground_state": {"method": "r²SCAN", "program": "our DFT code", "energy_above_hull_meV_per_atom": 0, "magnetic_order": "none"}, "notes_on_the_results": {"notes": ["Charges from +1 to −1 were calculated, in a supercell of 112 atoms whose images lie 12.0 Å apart. There, at one mean-value k-point, away from Γ, VASP relaxed 32 defect structures with PBEsol, and then, with r²SCAN, the best at each charge that the defect held. A relaxation stops, often at its first step in the second functional, once it is predicted to gain under 4 meV more in the first or 8 meV in the second, and that gain is counted. One that runs out of steps may have up to 50 meV left. The size correction (after Kumagai and Oba) uses a static permittivity of 8.9 to 13.2 by axis. Each of three sites of O had its own search through the charges. The numbers here are for the site O3, on which the defect costs least in r²SCAN, to within 0.05 eV, at a charge of 0. Of the eight sites that O has, only three were calculated.", "VASP then relaxed the perfect cell and three of the defect's structures in HSE06, on the same lattice. The perfect cell's atoms moved by up to 0.02 Å, which gained 0.08 eV, and the defect's structures were given the same moves beforehand. The valence-band top is the perfect cell's highest level, moved by r²SCAN's step from its k-point to the true top. The gap of 4.57 eV is HSE06's by our DFT code on r²SCAN's structure, plus the 0.04 eV by which relaxing widened it at the cell's k-point.", "With r²SCAN, VASP also relaxed the states that are stable or nearly so in a larger supercell, of 224 atoms whose images lie 16.1 Å apart, and corrected them likewise. That changed their energies by +0.02 eV at +1, −0.01 eV at 0 and −0.06 eV at −1. HSE06 wasn't run in that cell, and its energies at those charges are given the same changes.", "As the Fermi level rises through the gap, the defect's charge seems to go from +1 to −1. (+1/−1) isn't settled: at a charge of 0, the study in r²SCAN, with self-interaction taken out, traps its electron, and the hybrid binds it less than that study does, and by under 0.6 eV if at all, starting from a structure from that study. Whatever that state's energy, the charges +1 and −1 cross 4.52 eV above the valence-band top and 0.05 eV below the conduction-band bottom, so the donor level is at least that deep. The charge of −1 may not be stable at all, since the state at a charge of 0 may lie lower.", "Counting from the valence-band top, the study from r²SCAN's energies, in HSE06's gap of 4.53 eV on r²SCAN's structure, has (+1/0) at 4.09 eV. That study's energy at a charge of 0 isn't plain r²SCAN's, whose self-interaction tends to spread a carrier. The trapped electron's energy is taken from its orbital, as calculated in the same structure without that carrier. Not all of that study's levels are settled.", "At a charge of +1, it has 2 Ga at 2.27 to 2.65 Å and 2 Sr at 2.85 to 2.99 Å, where O had 2 Ga at 1.86 to 1.89 Å and 2 Sr at 2.58 to 2.76 Å. At a charge of −1, it has 3 Ga at 2.40 to 3.00 Å, 2 Sr at 2.72 to 3.35 Å and 1 O at 2.88 Å, where O had 2 Ga at 1.86 to 1.89 Å and 2 Sr at 2.58 to 2.76 Å, and lies 1.1 Å off the site.", "The defect's own relaxation in HSE06 gained 0.03 eV at +1 and 0.05 eV at −1. With self-interaction taken out, the study in r²SCAN traps an electron 0.44 eV from the conduction-band bottom, at a charge of 0. Methods can differ by half an eV or more on such a carrier, even on one structure.", "At a charge of −1 the extra electrons spread widely from each of the search's usual starting structures that settled in PBEsol, whose conduction band lies too low. So four distorted starting structures were relaxed again at a k-point where that band lies 0.63 eV higher. The lowest structure that kept those electrons localised was relaxed in r²SCAN at the usual k-point, and kept them there too.", "The levels on the other sites are only for information, and are from r²SCAN's energies in the first supercell, counted from HSE06's valence-band top. On O8 it costs 0.41 eV more in mid-gap, and has (+1/0) at 3.87 eV; (0/−1) unsettled at 4.52 eV. On O7 it costs 0.95 eV more in mid-gap, and has (+1/0) at 4.24 eV, though that isn't settled. On O7 the levels aren't settled, since at a charge of −1 the whole cell rearranged. Started from the same rearrangement, the perfect supercell gains nothing that matters in PBEsol, so the rearrangement is the defect's own, and reaches too far for this cell. So a lower state on another site may have been missed.", "These further numbers aren't settled. A state at a charge of 0 isn't counted, since a carrier is bound less than in r²SCAN with its self-interaction taken out. If it is counted, then by HSE06's own states, at +1, 0 and −1, (+1/0) lies 0.14 eV inside the conduction band.", "No starting structure put a second electron into the first one's distortion, so a state with two may lie lower than any here, which would deepen its level or add one.", "HSE06 often makes so wide a gap too narrow, by a few tenths of an eV or, in the widest, by over 2 eV, so levels may lie further from one edge or both than is given, and one just inside the true gap may be missed."]}, "run_times": {"this_property": ["Our DFT code, r²SCAN single point (56 atoms, 16 k-points): 11 s on 16 vCPUs (AMD EPYC).", "Our DFT code, HSE06 single point with band energies (56 atoms, 8 k-points, bands at 5 k-points): 5.8 min on 32 vCPUs (AMD EPYC).", "Our DFT code, r²SCAN single point with band energies (56 atoms, 36 k-points, bands at 4 k-points): 20 s on 16 vCPUs (AMD EPYC).", "Our DFT code, r²SCAN DFPT Γ-point phonons, permittivity and Born charges with their ground state (56 atoms, 16 k-points, further k-points of its own for the field's response): 9.4 min on 16 vCPUs (AMD EPYC).", "pydefect, finite-size charge corrections, 49 runs: 2 to 4 s each on 4 vCPUs, summing to 2.3 min.", "Its runs, timed or not, include those on the perfect crystal, and the semilocal search for the defect's structures."]}}